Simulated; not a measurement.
{"formula": "RbAg3GeS4", "space_group": "P2_1/m", "property": "refractive index and optical absorption", "method": {"name": "r²SCAN+rVV10 by independent particles, moved to HSE06's gap, without excitons, local fields, phonons or spin–orbit coupling", "program": "dft", "known_error": "In our tests on 54 crystals with direct gaps over 1.2 eV, it missed the refractive index measured below the gap by 3% on average, while Abbe numbers were about a quarter too high, and absorption near the edge was often only half the measured."}, "notes": ["The onsets share the error of HSE06's gap. In our tests on 80 compounds of Cu or Ag, HSE06 missed the measured gap by 0.35 eV on average, and was usually too narrow.", "The remaining notes are on the crystal's structure and ground state.", "r²SCAN+rVV10 puts Cu's and Ag's filled d levels too high, so such a compound's gap is typically 0.6 to 1.1 eV too narrow, and can close."], "values": {"refractive_index_at_long_wavelengths": 2.31, "electronic_permittivity": 5.33, "refractive_index_at_589_nm": 2.46, "refractive_index_at_589_nm_by_polarisation": {"at 4° from c": 2.4, "along b": 2.45, "nearly perpendicular to the bc plane": 2.53}, "birefringence_at_long_wavelengths": 0.114, "birefringence_at_589_nm": 0.139, "abbe_number": null, "onset_of_direct_absorption_at_1_per_μm_eV": 2.61, "onset_above_band_gap_eV": 0.33, "onset_of_direct_absorption_at_10_per_μm_eV": 3.48, "direct_absorption_at_589_nm_per_μm": 0, "efficiency_of_an_ideal_solar_cell_0.5_μm_thick_by_direct_absorption_percent": 11.1}, "structure": {"cell": {"a": 6.309, "b": 7.274, "c": 9.978, "beta": 105.23}, "sites": [["Rb", "2e", 0.1567, 0.25, 0.3528], ["Ag", "2e", 0.5692, 0.25, 0.6966], ["Ag", "4f", 0.3084, 0.5493, 0.0442], ["Ge", "2e", 0.129, 0.25, 0.7758], ["S", "2e", 0.0414, 0.25, 0.982], ["S", "2e", 0.8609, 0.25, 0.5858], ["S", "4f", 0.3318, -0.0027, 0.7737]], "relaxed_in": "r²SCAN+rVV10", "starting_structure": "a calculated one from the Open Quantum Materials Database"}, "ground_state": {"method": "r²SCAN+rVV10", "program": "dft", "energy_above_hull_meV_per_atom": 52, "magnetic_order": "none"}, "notes_on_the_results": {"notes": ["Every transition is moved up by 0.68 eV, which makes the least direct gap 2.31 eV, as in HSE06. The band gap in HSE06 is 2.27 eV, and without phonons nothing is absorbed between the two.", "The transition across r²SCAN+rVV10's least direct gap, at Γ, is weak: its Kane energy 2|p|²/m is 0.68 eV, as a mean over polarisations. The first transition at that point whose mean Kane energy is 1 eV or more lies 0.78 eV higher.", "Some polarisation reaches 1 per μm at 2.35 eV, and at 3.19 eV all of them do, a spread of 0.85 eV. The first polarisation lies along b and the last perpendicular to the bc plane, 90° apart.", "Up to 9 eV, the mean ε₂, smoothed by 0.1 eV, has a peak of 6.6 at 6.8 eV.", "The mean index rises by 0.1479 from 656 to 486 nm, for an Abbe number of 9.9, which doesn't count, since the crystal absorbs at or near those wavelengths.", "Sunlight (AM1.5G) offers 9.4 mA/cm² above the band gap of 2.27 eV, of which a film 500 nm thick on a mirror, with no reflection at its front, absorbs 6.2. With only the radiative loss of a perfect absorber with that gap, a film's efficiency would be 11.1%."]}, "run_times": {"this_property": ["HSE06 single point with band energies (18 atoms, 24 k-points, bands at 3 k-points): 39 s on 16 vCPUs (Intel Xeon).", "r²SCAN+rVV10 single point with independent-particle optics (18 atoms, 40 k-points, 185 bands, k·p interpolation between the k-points): 2.4 min on 4 vCPUs (Intel Xeon).", "r²SCAN+rVV10 single point with independent-particle optics (18 atoms, 40 k-points, 1 k-point for the optics, 32 empty bands): 73 s on 4 vCPUs (Intel Xeon).", "Together these used 25 vCPU-minutes."]}}